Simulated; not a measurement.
{"formula": "Rb2PbIn2O6", "space_group": "C2/m", "property": "relaxed structure and formation energy", "method": {"name": "r²SCAN", "program": "dft", "known_error": "On oxides and halides in our tests, it missed measured formation enthalpies by 0.07 eV per atom and volumes by 1% on average. Its competing phases and elements may have used any of our builds. Put on one zero, their energies agreed within 0.13 meV per atom in nine of ten, but about one magnetic run in fifty ended in another state."}, "notes": ["A learned potential took the relaxation's first steps, and DFT finished it. No distortion of lower symmetry was looked for, except any that an order of spins or orbitals brings, so the crystal may be unstable against one.", "The values with spin–orbit coupling rest on a further run, with no atom moved. All the others leave it out. In our tests on four compounds of Pb, formation energies lay 0.12 eV per atom below measured enthalpies on average without the coupling, and 0.03 below with it.", "The hull is built from a list of measured and predicted phases of these elements, in the same method. Most of those were relaxed by a learned potential and then loosely by DFT, which in a few left the potential's cell as it was.", "Without spin–orbit coupling, which lowers free atoms of Tl, Pb, Bi and Po, the cohesive energy is too high.", "A label such as O1 counts that element's sites, in the structure's order.", "The formation energy is relative to bcc Rb, fcc Pb, tetragonal In and O₂ molecules.", "Our list of phases has no other structure of this formula, so none was compared.", "The gap of an oxide of Zn, Cd, In or tetravalent Sn in r²SCAN is often half the real one."], "structure": {"cell": {"a": 5.737, "b": 9.922, "c": 6.868, "beta": 106.54}, "sites": [["Rb", "4g", 0, 0.1682, 0], ["Pb", "2c", 0, 0, 0.5], ["In", "4h", 0, 0.3345, 0.5], ["O", "4i", 0.2734, 0, 0.3314], ["O", "8j", 0.2226, 0.168, 0.6691]], "relaxed_in": "r²SCAN", "before_relaxation": {"source": "a guess, made by putting other elements into another crystal's structure, and relaxing or resizing it with learned potentials", "space_group": "C2/m", "cell": {"a": 5.739, "b": 9.924, "c": 6.888, "beta": 106.46}, "sites": [["Rb", "4g", 0, 0.1686, 0], ["Pb", "2c", 0, 0, 0.5], ["In", "4h", 0, 0.3346, 0.5], ["O", "4i", 0.2734, 0, 0.3313], ["O", "8j", 0.2224, 0.1683, 0.6691]]}}, "values": {"formation_energy_eV_per_atom": -1.596, "energy_above_hull_meV_per_atom": 0, "cohesive_energy_eV_per_atom": 3.97, "band_gap_eV": 2.18, "gap_is_direct": false, "least_direct_gap_eV": 2.26, "density_g_per_cm3": 6.24, "volume_Å3_per_atom": 17.04, "magnetic_order": "none", "formation_energy_with_spin_orbit_eV_per_atom": -1.573, "band_gap_with_spin_orbit_eV": 2.2, "least_direct_gap_with_spin_orbit_eV": 2.27, "dimensions_of_bonding": 3, "is_polar": false, "nearest_neighbours_Å": {"Pb–O": 2.2, "In–O": 2.21, "Rb–O": 2.88}, "neighbours": {"Rb": "6 O (2 at 2.88, 2 at 2.90 and 2 at 2.91 Å)", "Pb": "6 O (2 at 2.20 and 4 at 2.22 Å) [PbO₆ octahedron, angles 82 to 98°]", "In": "6 O (4 at 2.21 and 2 at 2.22 Å) [InO₆ octahedron, angles 83 to 98°]", "O1": "1 Pb at 2.20 Å, 2 In at 2.21 Å and 2 Rb at 2.90 Å", "O2": "2 In at 2.21 and 2.22 Å, 1 Pb at 2.22 Å and 2 Rb at 2.88 and 2.91 Å"}, "shortest_distances_of_other_pairs_Å": {"In–In": 3.28, "Rb–Rb": 3.3, "Pb–In": 3.31, "Rb–In": 3.8, "Rb–Pb": 3.82}, "lowest_mixture_of_other_formulas": [{"formula": "Rb2PbO3", "space_group": "Pnma", "share_of_atoms": 0.545, "formation_energy_eV_per_atom": -1.349, "structure_is_from": "the Materials Project"}, {"formula": "In2O3", "space_group": "Ia-3", "share_of_atoms": 0.455, "formation_energy_eV_per_atom": -1.851, "structure_is_from": "the Materials Project"}], "energy_above_that_mixture_meV_per_atom": -19}, "notes_on_the_results": {"notes": ["Through its 6 O, Pb shares edges with 6 In. Through its 6 O, In shares edges with 3 Pb and 3 In. That count leaves out Rb.", "The relaxed crystal is itself among the listed phases, one built by analogy with a form of K₂PbIn₂O₆.", "No moments survive from a start with parallel spins.", "The band gap is indirect, from the zone-boundary point k = (0, 1, 0) to Γ. The least direct gap lies at Γ. Here k is in the reciprocal axes of the conventional cell."]}, "run_times": {"relaxation_and_ground_state": ["The learned potential PET-MAD, first guess at the structure, which DFT may not use (11 atoms): 9 s on 4 vCPUs (AMD EPYC).", "r²SCAN single point, 3 runs (11 atoms): from 7 s (32 k-points) to 12 s (192 k-points) on 4 vCPUs (AMD EPYC), summing to 30 s.", "r²SCAN relaxation (11 atoms, 48 k-points, 4 steps): 9 s on 4 vCPUs (AMD EPYC).", "r²SCAN single point with band energies (11 atoms, 48 k-points, bands at 118 k-points): 8 s on 16 vCPUs (AMD EPYC).", "r²SCAN single point with band energies (11 atoms, 48 k-points, bands at 20 k-points): 11 s on 4 vCPUs (AMD EPYC).", "r²SCAN+SOC single point with band energies (11 atoms, 32 k-points, bands at 11 k-points): 8 s on 16 vCPUs (AMD EPYC).", "Together these used 8.2 vCPU-minutes."]}}